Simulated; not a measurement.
{"material": "amorphous Sc₀.₇Ba₀.₃O₀.₈₂N₀.₃₅ on AlGaAs₂", "family": "amorphous insulators on silicon, germanium and other cubic channels", "design": {"channel": "AlGaAs2", "host": "Sc", "guest": "Ba", "share": 0.3, "nitrogen": 0.3}, "what": "one periodic stack of amorphous Sc₀.₇Ba₀.₃O₀.₈₂N₀.₃₅ and AlGaAs₂(001), with two interfaces", "formula": "Al24Ba18Ga24Sc42As40N24O57", "method": "A stack is periodic, with two abrupt interfaces on AlGaAs₂(001), and has no native oxide, interlayer, hydrogen or fixed charge. Both of the channel's faces end in Al and Ga. The insulator has just enough extra anions to take the electrons of the faces' cut bonds. The channel is an unstrained, ordered cell of eight atoms, and not a random alloy. The insulator was melted and quenched between the faces by the learned potential PET-MAD, with every mass set to 25 u, under restraints that keep the channel whole, its back bonds free of anions, the anions apart and the film unpolarised. Then r²SCAN relaxed it for up to about eight steps at one k-point, with the channel's inner planes held, and lined up the two sides by the potentials at their atoms. The insulator's edges are medians over 6 cells of the glass alone, which PET-MAD quenched and r²SCAN relaxed. They are from PBE0 with 1/ε∞ of exact exchange, in one snapshot of PET-MAD's zero-point and 300 K vibrations. The channel's edges are HSE06's at r²SCAN's lattice, with the valence edge raised as spin–orbit coupling raises r²SCAN's. The code is our DFT code, but for the channel's lattice and spin–orbit shift and the glass's ε∞, which are VASP's.", "check_against_measurements": {"summary": "This method failed its check, against internal photoemission from one group on 12 channels and photoemission from seven groups on silicon. Between channels, a change in the insulator's conduction edge over the channel's valence edge was 0.68 eV off (root mean square), where 0.5 was allowed and predicting no change gives 0.70. A change of insulator was 0.69 eV off for electrons, against 0.64, and 0.87 for holes, against 0.92. Without silica, both were about twice as far off as predicting no change. Against internal photoemission, the conduction edges of insulators other than silica lay 0.5 eV too low on silicon, on average, and 0.5 eV too high on germanium. Barriers for holes were 0.7 eV too high on average, and Al₂O₃'s and HfO₂'s on silicon 0.9 to 2.3 eV too high. Nine of the alloy channels weren't compared, SiGe among them. The channel's gap, which the barrier for electrons subtracts, is unchecked, as are the density, the permittivity and the bonds.", "properties": {}}, "caveats": ["The potential feels no long-range field, and it sets where the ions near the interface end up, and so the interface's dipole. Melting eight pairs again in r²SCAN moved their mean barriers by up to 0.7 eV, and the standard errors leave that out.", "A stack has a gap if r²SCAN gives it over 0.3 eV at its one k-point. The others are averaged in, and the mean is unsound if they are the majority.", "By our own rule, a cell is partly crystallised if its cations' strongest Bragg peak is over half a perfect crystal's. Glassy ones have 0.15 to 0.4 of it, and some lie between.", "The hybrid's gaps of these glasses can miss those of real films by about 2 eV either way. Silica's is 9.9 eV against a measured 8.9 (Afanas'ev and Stesmans, 2000)."], "this_stack": {"electron_barrier_ev": 0.881, "hole_barrier_ev": 0.854, "r2scan_gap_at_one_k_point_ev": 1.606}, "mean_of_all_stacks": {"electron_barrier_ev": 0.566, "hole_barrier_ev": 1.17, "percent_with_a_gap": 100.0}, "partly_crystallised": false, "strongest_bragg_peak_of_the_cations": 0.183, "mean_atom_of_the_channel_faces": {"bonds_to_insulator_anions": 1.75, "bonds_to_insulator_cations": 0.312, "bonds_along_the_face": 0.0, "share_with_under_four_bonds": 0.25}, "largest_force_left_ev_angstrom": 0.349, "quench_ps": 13.8, "structure_from_learned_potential": {"lattice_angstrom": [[11.347, 0.0, 0.0], [0.0, 11.347, 0.0], [0.0, 0.0, 36.241]], "sites_fractional": [["Al", 0.0231, 0.9958, 0.3984], ["Ga", 0.2277, 0.1973, 0.3996], ["Al", 0.9706, 0.4909, 0.3972], ["Ga", 0.2718, 0.7791, 0.3899], ["Al", 0.4956, 0.9871, 0.3957], ["Ga", 0.7915, 0.2865, 0.3777], ["Al", 0.5311, 0.5113, 0.3976], ["Ga", 0.7175, 0.7091, 0.3797], ["As", 0.1233, 0.3681, 0.3613], ["As", 0.379, 0.1235, 0.3547], ["As", 0.1259, 0.8767, 0.351], ["As", 0.3766, 0.6169, 0.3591], ["As", 0.6241, 0.3798, 0.3491], ["As", 0.8853, 0.1136, 0.3549], ["As", 0.6231, 0.8758, 0.3523], ["As", 0.8835, 0.6221, 0.3498], ["Al", 0.0053, 0.2518, 0.3153], ["Ga", 0.2534, 0.0039, 0.3133], ["Al", 0.0035, 0.7523, 0.3119], ["Ga", 0.246, 0.4931, 0.3173], ["Al", 0.4971, 0.2479, 0.3132], ["Ga", 0.7514, 0.9998, 0.3133], ["Al", 0.4956, 0.7459, 0.3142], ["Ga", 0.752, 0.5012, 0.3105], ["As", 0.1246, 0.125, 0.274], ["As", 0.3754, 0.375, 0.274], ["As", 0.1246, 0.625, 0.274], ["As", 0.3754, 0.875, 0.274], ["As", 0.6246, 0.125, 0.274], ["As", 0.8754, 0.375, 0.274], ["As", 0.6246, 0.625, 0.274], ["As", 0.8754, 0.875, 0.274], ["Al", 0.0, 0.0, 0.2348], ["Ga", 0.25, 0.25, 0.2348], ["Al", 0.0, 0.5, 0.2348], ["Ga", 0.25, 0.75, 0.2348], ["Al", 0.5, 0.0, 0.2348], ["Ga", 0.75, 0.25, 0.2348], ["Al", 0.5, 0.5, 0.2348], ["Ga", 0.75, 0.75, 0.2348], ["As", 0.1246, 0.375, 0.1957], ["As", 0.3754, 0.125, 0.1957], ["As", 0.1246, 0.875, 0.1957], ["As", 0.3754, 0.625, 0.1957], ["As", 0.6246, 0.375, 0.1957], ["As", 0.8754, 0.125, 0.1957], ["As", 0.6246, 0.875, 0.1957], ["As", 0.8754, 0.625, 0.1957], ["Al", 0.0, 0.25, 0.1566], ["Ga", 0.25, 0.0, 0.1566], ["Al", 0.0, 0.75, 0.1566], ["Ga", 0.25, 0.5, 0.1566], ["Al", 0.5, 0.25, 0.1566], ["Ga", 0.75, 0.0, 0.1566], ["Al", 0.5, 0.75, 0.1566], ["Ga", 0.75, 0.5, 0.1566], ["As", 0.1246, 0.125, 0.1174], ["As", 0.3754, 0.375, 0.1174], ["As", 0.1246, 0.625, 0.1174], ["As", 0.3754, 0.875, 0.1174], ["As", 0.6246, 0.125, 0.1174], ["As", 0.8754, 0.375, 0.1174], ["As", 0.6246, 0.625, 0.1174], ["As", 0.8754, 0.875, 0.1174], ["Al", 0.9963, 0.0068, 0.0793], ["Ga", 0.2526, 0.2457, 0.078], ["Al", 0.9933, 0.5052, 0.0783], ["Ga", 0.248, 0.7536, 0.0795], ["Al", 0.4934, 0.004, 0.0773], ["Ga", 0.7455, 0.2556, 0.078], ["Al", 0.5017, 0.4974, 0.0791], ["Ga", 0.7505, 0.7491, 0.0772], ["As", 0.1178, 0.3733, 0.0435], ["As", 0.3742, 0.124, 0.0346], ["As", 0.1146, 0.8755, 0.0412], ["As", 0.3844, 0.6354, 0.0425], ["As", 0.6162, 0.3706, 0.0366], ["As", 0.8809, 0.144, 0.0385], ["As", 0.6135, 0.8741, 0.0374], ["As", 0.8803, 0.6297, 0.0338], ["Al", 0.03, 0.2463, 0.9963], ["Ga", 0.2098, 0.0188, 0.002], ["Al", 0.9765, 0.7964, 0.995], ["Ga", 0.2633, 0.4904, 0.0133], ["Al", 0.469, 0.2782, 0.992], ["Ga", 0.78, 0.9782, 0.0149], ["Al", 0.5261, 0.7184, 0.9963], ["Ga", 0.7068, 0.5369, 0.0063], ["Sc", 0.0734, 0.3937, 0.5682], ["N", 0.2279, 0.7475, 0.6109], ["Sc", 0.4748, 0.5986, 0.8188], ["O", 0.2317, 0.5302, 0.6571], ["O", 0.5983, 0.4771, 0.8123], ["Sc", 0.0271, 0.2573, 0.7804], ["O", 0.1348, 0.3877, 0.8], ["O", 0.4347, 0.7615, 0.9594], ["Sc", 0.5508, 0.4672, 0.6765], ["N", 0.2381, 0.7501, 0.9042], ["Sc", 0.7103, 0.0046, 0.7293], ["Sc", 0.4594, 0.8162, 0.6888], ["O", 0.1735, 0.9699, 0.7028], ["Sc", 0.5098, 0.6329, 0.923], ["Sc", 0.1919, 0.9017, 0.6413], ["Sc", 0.3763, 0.6311, 0.6289], ["Sc", 0.916, 0.8824, 0.6654], ["N", 0.4798, 0.6387, 0.677], ["N", 0.5725, 0.0676, 0.4311], ["O", 0.1673, 0.5885, 0.7374], ["O", 0.6614, 0.432, 0.7225], ["O", 0.8875, 0.9823, 0.714], ["Sc", 0.5741, 0.3183, 0.6083], ["Sc", 0.3368, 0.5693, 0.7118], ["O", 0.0071, 0.3175, 0.9544], ["Ba", 0.4843, 0.3347, 0.768], ["O", 0.3232, 0.7664, 0.7221], ["Sc", 0.5279, 0.0321, 0.4921], ["O", 0.1803, 0.9546, 0.8588], ["N", 0.9015, 0.2475, 0.6817], ["Sc", 0.9229, 0.9366, 0.7788], ["O", 0.9531, 0.8822, 0.8345], ["Ba", 0.0004, 0.2465, 0.4585], ["N", 0.6239, 0.6177, 0.972], ["O", 0.3519, 0.3759, 0.9888], ["Sc", 0.2271, 0.5434, 0.7902], ["Sc", 0.1615, 0.0194, 0.7571], ["N", 0.0485, 0.76, 0.669], ["N", 0.0809, 0.8483, 0.7667], ["O", 0.0088, 0.5815, 0.4345], ["Ba", 0.9974, 0.5393, 0.933], ["O", 0.8888, 0.3513, 0.7603], ["O", 0.706, 0.1935, 0.6073], ["O", 0.0583, 0.7668, 0.9554], ["O", 0.1169, 0.1958, 0.7366], ["O", 0.8645, 0.8909, 0.9845], ["O", 0.2628, 0.2455, 0.9125], ["O", 0.0012, 0.7639, 0.4957], ["Sc", 0.2036, 0.3374, 0.8514], ["N", 0.8655, 0.3781, 0.413], ["Sc", 0.4814, 0.2345, 0.439], ["Ba", 0.7584, 0.5412, 0.7727], ["Sc", 0.7331, 0.8856, 0.5318], ["N", 0.017, 0.082, 0.795], ["O", 0.9235, 0.9074, 0.424], ["Ba", 0.4467, 0.0106, 0.9406], ["O", 0.347, 0.2292, 0.8346], ["O", 0.5174, 0.2162, 0.9518], ["Ba", 0.0826, 0.4008, 0.6998], ["O", 0.1945, 0.7814, 0.437], ["Sc", 0.3184, 0.0603, 0.8356], ["Sc", 0.0218, 0.0502, 0.8515], ["Sc", 0.3538, 0.8129, 0.865], ["N", 0.447, 0.4607, 0.6193], ["O", 0.3811, 0.8907, 0.4101], ["Sc", 0.0179, 0.7584, 0.4444], ["Sc", 0.4588, 0.5155, 0.5635], ["Ba", 0.0438, 0.8766, 0.5554], ["O", 0.7373, 0.7154, 0.5415], ["Sc", 0.3127, 0.3468, 0.6331], ["O", 0.1218, 0.1354, 0.9803], ["O", 0.1958, 0.011, 0.5936], ["O", 0.5911, 0.396, 0.5578], ["Ba", 0.6323, 0.8787, 0.8333], ["Sc", 0.7542, 0.0065, 0.4414], ["Sc", 0.7203, 0.4632, 0.4374], ["Sc", 0.2822, 0.5801, 0.8772], ["N", 0.9637, 0.2677, 0.5907], ["O", 0.5856, 0.9731, 0.5469], ["Ba", 0.3725, 0.1125, 0.69], ["N", 0.404, 0.4969, 0.9147], ["N", 0.2657, 0.7097, 0.8203], ["Sc", 0.7774, 0.2921, 0.7206], ["Ba", 0.2494, 0.491, 0.4633], ["N", 0.3151, 0.9772, 0.7863], ["Ba", 0.4942, 0.317, 0.8831], ["O", 0.1991, 0.5572, 0.9703], ["O", 0.385, 0.5482, 0.7661], ["O", 0.014, 0.5573, 0.5875], ["N", 0.1388, 0.0752, 0.4239], ["N", 0.6459, 0.6183, 0.4145], ["Sc", 0.0938, 0.2004, 0.9196], ["Ba", 0.6258, 0.9972, 0.6224], ["Sc", 0.5585, 0.3916, 0.5004], ["O", 0.8242, 0.1268, 0.4697], ["Sc", 0.1138, 0.1668, 0.6095], ["O", 0.7448, 0.9268, 0.7769], ["Sc", 0.0302, 0.1165, 0.6892], ["O", 0.6782, 0.9036, 0.479], ["O", 0.6651, 0.1697, 0.7377], ["Ba", 0.7113, 0.6458, 0.6078], ["N", 0.4913, 0.6986, 0.8701], ["N", 0.219, 0.3071, 0.5873], ["N", 0.5452, 0.4061, 0.4363], ["O", 0.3, 0.2688, 0.4406], ["O", 0.5762, 0.9404, 0.7009], ["O", 0.7751, 0.8371, 0.638], ["Sc", 0.122, 0.8965, 0.9177], ["Ba", 0.7931, 0.1855, 0.5407], ["Sc", 0.2644, 0.9494, 0.45], ["O", 0.4491, 0.2196, 0.6346], ["O", 0.173, 0.2159, 0.6607], ["O", 0.0242, 0.0376, 0.9094], ["O", 0.4037, 0.4008, 0.7019], ["N", 0.4223, 0.5083, 0.5089], ["N", 0.158, 0.4638, 0.8923], ["O", 0.0704, 0.219, 0.8628], ["Ba", 0.3751, 0.8791, 0.5657], ["O", 0.6909, 0.4097, 0.6414], ["Ba", 0.5716, 0.6896, 0.483], ["O", 0.2414, 0.9303, 0.9587], ["Sc", 0.1364, 0.7706, 0.7186], ["Sc", 0.1199, 0.8251, 0.8203], ["Ba", 0.9078, 0.5754, 0.5178], ["Sc", 0.1075, 0.6373, 0.6296], ["Sc", 0.2523, 0.7283, 0.9582], ["O", 0.7191, 0.4816, 0.49], ["Sc", 0.8369, 0.2875, 0.6306], ["O", 0.4819, 0.679, 0.5841], ["Sc", 0.3582, 0.8029, 0.776], ["O", 0.859, 0.9791, 0.5524], ["N", 0.3526, 0.9799, 0.4958], ["O", 0.0196, 0.0114, 0.6435], ["O", 0.4387, 0.9763, 0.868], ["Ba", 0.2941, 0.2132, 0.5219], ["O", 0.3787, 0.9115, 0.6509], ["O", 0.0839, 0.3862, 0.5118], ["N", 0.5085, 0.2153, 0.4943], ["O", 0.3353, 0.4764, 0.8345], ["Sc", 0.2689, 0.4087, 0.9369], ["O", 0.5178, 0.7524, 0.791]]}, "structure_after_r2scan": {"lattice_angstrom": [[11.347, 0.0, 0.0], [0.0, 11.347, 0.0], [0.0, 0.0, 36.241]], "sites_fractional": [["Al", 0.0179, 0.9965, 0.397], ["Ga", 0.2256, 0.1971, 0.3988], ["Al", 0.9648, 0.4905, 0.3959], ["Ga", 0.2697, 0.7795, 0.3884], ["Al", 0.4943, 0.9861, 0.3944], ["Ga", 0.7819, 0.2851, 0.379], ["Al", 0.534, 0.5095, 0.3982], ["Ga", 0.7156, 0.7105, 0.3816], ["As", 0.1211, 0.3683, 0.3606], ["As", 0.3772, 0.1235, 0.3538], ["As", 0.1236, 0.8767, 0.3499], ["As", 0.3773, 0.6164, 0.3591], ["As", 0.6204, 0.3808, 0.3481], ["As", 0.8817, 0.1164, 0.3543], ["As", 0.6228, 0.8745, 0.3517], ["As", 0.8793, 0.6234, 0.3494], ["Al", 0.0038, 0.252, 0.3154], ["Ga", 0.2525, 0.0032, 0.3132], ["Al", 0.0019, 0.7513, 0.3119], ["Ga", 0.2457, 0.493, 0.3176], ["Al", 0.496, 0.2475, 0.313], ["Ga", 0.7512, 0.9995, 0.3135], ["Al", 0.4953, 0.7447, 0.3145], ["Ga", 0.7508, 0.5006, 0.3107], ["As", 0.1246, 0.125, 0.274], ["As", 0.3754, 0.375, 0.274], ["As", 0.1246, 0.625, 0.274], ["As", 0.3754, 0.875, 0.274], ["As", 0.6246, 0.125, 0.274], ["As", 0.8754, 0.375, 0.274], ["As", 0.6246, 0.625, 0.274], ["As", 0.8754, 0.875, 0.274], ["Al", 0.0, 0.0, 0.2348], ["Ga", 0.25, 0.25, 0.2348], ["Al", 0.0, 0.5, 0.2348], ["Ga", 0.25, 0.75, 0.2348], ["Al", 0.5, 0.0, 0.2348], ["Ga", 0.75, 0.25, 0.2348], ["Al", 0.5, 0.5, 0.2348], ["Ga", 0.75, 0.75, 0.2348], ["As", 0.1246, 0.375, 0.1957], ["As", 0.3754, 0.125, 0.1957], ["As", 0.1246, 0.875, 0.1957], ["As", 0.3754, 0.625, 0.1957], ["As", 0.6246, 0.375, 0.1957], ["As", 0.8754, 0.125, 0.1957], ["As", 0.6246, 0.875, 0.1957], ["As", 0.8754, 0.625, 0.1957], ["Al", 0.0, 0.25, 0.1566], ["Ga", 0.25, 0.0, 0.1566], ["Al", 0.0, 0.75, 0.1566], ["Ga", 0.25, 0.5, 0.1566], ["Al", 0.5, 0.25, 0.1566], ["Ga", 0.75, 0.0, 0.1566], ["Al", 0.5, 0.75, 0.1566], ["Ga", 0.75, 0.5, 0.1566], ["As", 0.1246, 0.125, 0.1174], ["As", 0.3754, 0.375, 0.1174], ["As", 0.1246, 0.625, 0.1174], ["As", 0.3754, 0.875, 0.1174], ["As", 0.6246, 0.125, 0.1174], ["As", 0.8754, 0.375, 0.1174], ["As", 0.6246, 0.625, 0.1174], ["As", 0.8754, 0.875, 0.1174], ["Al", 0.9972, 0.0052, 0.0787], ["Ga", 0.2532, 0.2447, 0.0773], ["Al", 0.9961, 0.5027, 0.0778], ["Ga", 0.2486, 0.7529, 0.0795], ["Al", 0.494, 0.0032, 0.0767], ["Ga", 0.748, 0.254, 0.0782], ["Al", 0.5016, 0.4985, 0.0788], ["Ga", 0.7503, 0.7487, 0.0773], ["As", 0.119, 0.3712, 0.0415], ["As", 0.3748, 0.1228, 0.0338], ["As", 0.1141, 0.8716, 0.0409], ["As", 0.3846, 0.6359, 0.0418], ["As", 0.6217, 0.3732, 0.0376], ["As", 0.8812, 0.1421, 0.0378], ["As", 0.613, 0.8702, 0.0373], ["As", 0.88, 0.629, 0.0344], ["Al", 0.0292, 0.2407, 0.9947], ["Ga", 0.2098, 0.0126, 0.0011], ["Al", 0.9725, 0.7909, 0.9956], ["Ga", 0.2691, 0.4869, 0.012], ["Al", 0.4833, 0.2779, 0.9933], ["Ga", 0.778, 0.9766, 0.0139], ["Al", 0.5249, 0.7178, 0.9946], ["Ga", 0.708, 0.5391, 0.0049], ["Sc", 0.0839, 0.4101, 0.5657], ["N", 0.2142, 0.7652, 0.61], ["Sc", 0.4657, 0.6097, 0.8167], ["O", 0.2244, 0.5472, 0.6552], ["O", 0.5925, 0.4887, 0.8121], ["Sc", 0.0067, 0.266, 0.7774], ["O", 0.1257, 0.3909, 0.7966], ["O", 0.4311, 0.757, 0.958], ["Sc", 0.5407, 0.4899, 0.6743], ["N", 0.226, 0.735, 0.904], ["Sc", 0.6933, 0.0242, 0.7277], ["Sc", 0.4425, 0.8348, 0.6868], ["O", 0.1535, 0.9745, 0.702], ["Sc", 0.51, 0.6367, 0.9207], ["Sc", 0.182, 0.9167, 0.6391], ["Sc", 0.364, 0.6412, 0.6251], ["Sc", 0.8962, 0.895, 0.6577], ["N", 0.4683, 0.6612, 0.6731], ["N", 0.5723, 0.0647, 0.4297], ["O", 0.1555, 0.6017, 0.7354], ["O", 0.6512, 0.4552, 0.7215], ["O", 0.8575, 0.0036, 0.7031], ["Sc", 0.5708, 0.3304, 0.6095], ["Sc", 0.323, 0.5893, 0.7088], ["O", 0.0107, 0.3091, 0.9522], ["Ba", 0.4813, 0.3526, 0.7634], ["O", 0.3075, 0.7825, 0.7199], ["Sc", 0.5241, 0.0293, 0.4912], ["O", 0.1692, 0.9388, 0.8621], ["N", 0.8956, 0.267, 0.6784], ["Sc", 0.8988, 0.9454, 0.7854], ["O", 0.9445, 0.8875, 0.8361], ["Ba", 0.9984, 0.2491, 0.4577], ["N", 0.6255, 0.6197, 0.9704], ["O", 0.3672, 0.3768, 0.9897], ["Sc", 0.2175, 0.5543, 0.787], ["Sc", 0.1326, 0.0255, 0.7558], ["N", 0.0272, 0.7719, 0.6661], ["N", 0.044, 0.8591, 0.7635], ["O", 0.0031, 0.5826, 0.4326], ["Ba", 0.0147, 0.527, 0.9331], ["O", 0.8738, 0.3654, 0.7569], ["O", 0.7087, 0.2093, 0.6059], ["O", 0.0535, 0.7567, 0.9564], ["O", 0.0913, 0.1966, 0.7343], ["O", 0.8639, 0.8883, 0.9841], ["O", 0.2865, 0.2178, 0.9232], ["O", 0.0008, 0.7647, 0.4942], ["Sc", 0.2145, 0.3379, 0.8432], ["N", 0.8602, 0.3799, 0.4121], ["Sc", 0.4804, 0.231, 0.4378], ["Ba", 0.7543, 0.5587, 0.7708], ["Sc", 0.7258, 0.8922, 0.5343], ["N", 0.9917, 0.0957, 0.7971], ["O", 0.919, 0.9066, 0.4222], ["Ba", 0.4301, 0.0386, 0.937], ["O", 0.3598, 0.2317, 0.8309], ["O", 0.5378, 0.2202, 0.9534], ["Ba", 0.079, 0.4064, 0.6978], ["O", 0.1903, 0.7813, 0.4348], ["Sc", 0.2918, 0.0707, 0.8385], ["Sc", 0.02, 0.047, 0.854], ["Sc", 0.332, 0.8147, 0.8648], ["N", 0.4535, 0.4743, 0.6222], ["O", 0.3769, 0.8927, 0.4074], ["Sc", 0.0139, 0.7583, 0.4428], ["Sc", 0.4046, 0.4845, 0.562], ["Ba", 0.0414, 0.8821, 0.553], ["O", 0.7269, 0.7193, 0.5412], ["Sc", 0.3138, 0.3624, 0.6343], ["O", 0.1212, 0.1292, 0.9802], ["O", 0.1901, 0.0296, 0.59], ["O", 0.5556, 0.3813, 0.5572], ["Ba", 0.6112, 0.8895, 0.8348], ["Sc", 0.7518, 0.0045, 0.4423], ["Sc", 0.7206, 0.4662, 0.4402], ["Sc", 0.2827, 0.5704, 0.8776], ["N", 0.9739, 0.2818, 0.5886], ["O", 0.577, 0.9777, 0.5482], ["Ba", 0.3597, 0.127, 0.6894], ["N", 0.417, 0.4919, 0.9107], ["N", 0.251, 0.7137, 0.8174], ["Sc", 0.7635, 0.3155, 0.7153], ["Ba", 0.2365, 0.4918, 0.462], ["N", 0.2668, 0.967, 0.7912], ["Ba", 0.5149, 0.3336, 0.8727], ["O", 0.2132, 0.5472, 0.9671], ["O", 0.3757, 0.5715, 0.7635], ["O", 0.0174, 0.5694, 0.5839], ["N", 0.1345, 0.0752, 0.4218], ["N", 0.643, 0.6188, 0.4157], ["Sc", 0.1145, 0.196, 0.9201], ["Ba", 0.6073, 0.0216, 0.6226], ["Sc", 0.5491, 0.3869, 0.5007], ["O", 0.8224, 0.1311, 0.4676], ["Sc", 0.1043, 0.1731, 0.6104], ["O", 0.7246, 0.9513, 0.7767], ["Sc", 0.9953, 0.1199, 0.6887], ["O", 0.6757, 0.9084, 0.4814], ["O", 0.6519, 0.1927, 0.7322], ["Ba", 0.6737, 0.651, 0.605], ["N", 0.4762, 0.7038, 0.8683], ["N", 0.2517, 0.3606, 0.5813], ["N", 0.553, 0.3988, 0.4347], ["O", 0.2986, 0.269, 0.4387], ["O", 0.5556, 0.9611, 0.7009], ["O", 0.7563, 0.8506, 0.6303], ["Sc", 0.1101, 0.8878, 0.9182], ["Ba", 0.7898, 0.1934, 0.5389], ["Sc", 0.2607, 0.9485, 0.448], ["O", 0.4495, 0.2293, 0.6356], ["O", 0.1801, 0.2387, 0.6566], ["O", 0.0208, 0.0411, 0.9099], ["O", 0.3926, 0.4211, 0.7], ["N", 0.4085, 0.4965, 0.506], ["N", 0.1745, 0.433, 0.8918], ["O", 0.1324, 0.1854, 0.8605], ["Ba", 0.365, 0.8851, 0.5639], ["O", 0.694, 0.4248, 0.6414], ["Ba", 0.5563, 0.6835, 0.4929], ["O", 0.2337, 0.9243, 0.957], ["Sc", 0.115, 0.7869, 0.7158], ["Sc", 0.118, 0.8395, 0.8152], ["Ba", 0.9017, 0.5821, 0.519], ["Sc", 0.0968, 0.6503, 0.6281], ["Sc", 0.2505, 0.7256, 0.958], ["O", 0.712, 0.4772, 0.4933], ["Sc", 0.837, 0.3082, 0.6272], ["O", 0.4445, 0.6661, 0.575], ["Sc", 0.3458, 0.8064, 0.7743], ["O", 0.8587, 0.9882, 0.5487], ["N", 0.3491, 0.9763, 0.494], ["O", 0.0121, 0.0302, 0.6399], ["O", 0.4177, 0.9794, 0.8658], ["Ba", 0.2921, 0.2133, 0.5211], ["O", 0.364, 0.9323, 0.6489], ["O", 0.0809, 0.3944, 0.5095], ["N", 0.5034, 0.2104, 0.4925], ["O", 0.3309, 0.4817, 0.8305], ["Sc", 0.2948, 0.3942, 0.9367], ["O", 0.5058, 0.7675, 0.7903]]}, "definitions": "The barrier for holes is the channel's valence edge less the insulator's, and that for electrons is the insulator's conduction edge less the channel's. By our own rule, the glass's valence edge passes over one filled level for every 20 anions, which in oxides usually puts it 0.2 to 0.7 eV under the highest, and with nitrogen can put it further. Its conduction edge passes over up to as many empty levels that are spread over fewer than ten atoms.", "run_times": ["r²SCAN and HSE06 on the channel's crystal in our DFT code (8 atoms): 41 s on 16 vCPUs (AMD EPYC).", "melt, quench and vibrations of the glass with PET-MAD, 6 runs (102 atoms): 1,919 to 2,031 s each on 4 vCPUs (AMD EPYC).", "r²SCAN relaxation of the glass in our DFT code, 6 runs (102 atoms): 151 to 1,035 s each on 16 vCPUs (AMD EPYC, Intel Xeon).", "levels of the glass in our DFT code, once with HSE06 and twice with dielectric-dependent PBE0, 6 runs (102 atoms): 295 to 600 s each on 16 vCPUs (AMD EPYC, Intel Xeon).", "melt and quench of the insulator on the channel with PET-MAD, 10 runs (229 atoms): 680 to 1,162 s each on 16 vCPUs (AMD EPYC, Intel Xeon).", "r²SCAN relaxation of the stack in our DFT code, 10 runs (229 atoms): 217 to 605 s each on 16 vCPUs (AMD EPYC, Intel Xeon)."]}